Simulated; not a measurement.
{"formula": "Ti4Nb4Rh", "space_group": "I4/mmm", "property": "electric field gradients and quadrupole couplings", "method": {"name": "r²SCAN", "program": "dft", "known_error": "In our tests on 74 crystals, 83 quadrupole couplings of various elements lay typically 10% from the measured ones, and within 25% four times in five, though small ones can be far off."}, "notes": ["The gradients are for atoms at rest. Vzz is the tensor's principal value of largest size. A coupling is the size of eQVzz/h, for the isotope's tabulated quadrupole moment Q (Stone, IAEA, INDC(NDS)-0833, 2021)."], "caution": "Some of these results are doubtful; see the notes after them.", "values": {"sites": {"Ti": {"Vzz_1e21_V_per_m2": 0.62, "asymmetry": 0.33, "isotope": "49Ti", "quadrupole_coupling_size_MHz": 3.71, "highest_NQR_line_MHz": 0.786}, "Nb": {"Vzz_1e21_V_per_m2": -2.21, "asymmetry": 0.23, "Vzz_axis": "along c", "isotope": "93Nb", "quadrupole_coupling_size_MHz": 17.1, "highest_NQR_line_MHz": 2.84}, "Rh": {"Vzz_1e21_V_per_m2": 7.87, "asymmetry": 0.0}}}, "structure": {"cell": {"a": 9.726, "c": 3.203}, "sites": [["Ti", "8h", 0.3412, 0.3412, 0], ["Nb", "8i", 0.3337, 0, 0], ["Rh", "2a", 0, 0, 0]], "relaxed_in": "r²SCAN", "starting_structure": "a calculated one from the Alexandria database"}, "ground_state": {"method": "r²SCAN", "program": "dft", "energy_above_hull_meV_per_atom": 40, "magnetic_order": "none"}, "notes_on_the_results": {"notes": ["By Löwdin's projections, Nb's d orbitals hold 4.55 electrons, and dxy + dx²−y² − (dxz + dyz)/2 − dz² is +0.01, with z along the axis of Vzz. These counts move charge from anions to cations, so they compare only between sites with like neighbours, and to about 0.03 electron. A positive imbalance makes Vzz more positive, but uneven p orbitals, which aren't counted, often outweigh it.", "At Ti and Rh, a coarser mesh of k-points may change the gradient by up to a quarter, or by 0.04 × 10²¹ V/m² where it is small."]}, "run_times": {"this_property": ["r²SCAN single point with electric field gradients (9 atoms, 2,592 k-points): 14 s on 16 vCPUs (AMD EPYC).", "r²SCAN single point with electric field gradients (9 atoms, 1,280 k-points): 28 s on 4 vCPUs (AMD EPYC).", "r²SCAN single point (9 atoms, 648 k-points): 29 s on 4 vCPUs (AMD EPYC).", "Together these used 7.5 vCPU-minutes."]}}